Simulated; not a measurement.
{"material": "amorphous SiO₂/largely crystalline HfO₂ with an oxide layer of 75% Li and 25% Eu", "family": "dipole layers between amorphous silica and largely crystalline hafnia", "design": {"dopant": "Li", "codopant": "Eu", "share": 25}, "added_cations_1e14_per_cm2": {"Eu": 1.81, "Li": 5.44}, "method": "Learned potentials made this structure. NEP89 quenched the two films, and PET-MAD relaxed them, and then, with every mass set to 25 u, melted the middle of the stack at 5000 K, held it at 3200 K for 4.5 ps, cooled it to 1400 K in 9 ps and then to 100 K, and relaxed it. r²SCAN in VASP at 420 eV (PAW, Γ point, dipole correction) then relaxed it for up to 12 steps, towards 0.12 eV/Å. Atoms tagged 0 stayed where the potentials put them, and those tagged 2 moved as one body. A threshold shift is the vacuum step of a blank, which is the same stack with a layer of HfO₂, less this stack's. The learned potential is poor for open 4f shells, so it melted Y in place of Eu, and only the DFT relaxation tells the two apart. There Eu is trivalent, with its 4f electrons held in the core, so their levels are left out of the gap. Our DFT code has no PAW file of Eu, Gd or Yb with 4f in the core, so VASP calculated these cells. The undoped ones are our DFT code's.", "check_against_measurements": "This method missed its check: for six elements, differences between mean shifts were 0.32 V off, where 0.25 was allowed and predicting no change gives 0.44. That supports a large change's direction, and not its size. The other quantities are unchecked. No measured shift was compared for Eu. No measured shift was compared for Li.", "limits": "There is no silicon channel, gate metal or fixed charge, and the layer was put at the interface by hand. The potentials have no explicit long-range electrostatics. PET-MAD's energies favour large dipoles more than r²SCAN's do, so it probably exaggerates differences between layers. The slab's free faces can set its gap. The melt's height is fixed by an assumed volume for each oxide, which the added thickness mostly repeats.", "note": "This is one small glass. Its step scatters from glass to glass by 0.6 to 1.2 V, depending on the layer, so only the mean of many is a prediction. A state's shares are of its weight inside VASP's PAW spheres, and another division would give other shares.", "zero_of_the_shifts": "The blank only adds HfO₂ to HfO₂, which should shift nothing, yet its vacuum step lies 0.26 ± 0.05 V from that of the stack with no layer, for an unknown cause. So the zero of these shifts is unsure by about that much, and those from the blank were mostly more negative than the measured ones.", "threshold_shift_of_all_cells_V": {"mean": -0.708, "standard_error": 0.075, "cells": 128, "mean_from_the_stack_with_no_layer": -0.443}, "r2SCAN": {"vacuum_step_hafnia_less_silica_eV": 0.859, "slab_gap_eV": 3.378, "highest_filled_state_shares": {"Si": 0.0, "O": 0.94, "Hf": 0.05, "Li": 0.0, "Eu": 0.0}, "lowest_empty_state_shares": {"Si": 0.42, "O": 0.55, "Hf": 0.01, "Li": 0.03, "Eu": 0.0}, "threshold_shift_V": -2.691, "largest_force_left_eV_per_angstrom": 0.112, "dopants": {"Eu": {"effective_coordination_number": 5.83, "oxygen_bond_angstrom": 2.336, "share_of_its_oxygens_on_Si": 0.27, "share_of_its_oxygens_on_Hf": 0.82}, "Li": {"effective_coordination_number": 2.65, "oxygen_bond_angstrom": 1.982, "share_of_its_oxygens_on_Si": 0.64, "share_of_its_oxygens_on_Hf": 0.64}}, "Si_O_Si_bridges": 40, "oxygens_on_one_Si": 16, "O_O_bonds": 0}, "structure_from_the_learned_potentials": {"cell_angstrom": [10.5, 10.5, 28.0], "elements": "Si O O O O Si O Si O O O O O O O O Si O O O O Si Si O Si Si Si Si O O O O O O O O O Si O O O Si Si O O O Si O Si Si Si Si O O Si O O O O O O O Si Si O O Si Si O Si O O Hf O O O Hf O O Hf O Hf Hf Hf O O O Hf Hf Hf O O O O O O O O O O O Hf O Hf Hf O O O Hf Hf O Hf O Hf O O O O O Hf Hf O O O O O Hf O O O O Hf Hf O Hf O O O O O O O Hf Hf Li Li O Eu O O O Li Li Li O O Li Eu", "tags": "11111001100110100000000001110111011111111100100110011011011010110000000121211111112121121212121212212222112111111121222221222111221221112222122211111111111111", "positions_angstrom": [[4.884, 4.984, 14.865], [4.196, 5.789, 10.718], [7.41, 2.38, 15.426], [0.762, 0.548, 14.436], [4.001, 10.332, 10.484], [8.188, 0.898, 6.868], [1.486, 5.811, 5.219], [2.59, 9.637, 11.006], [6.836, 7.79, 12.447], [5.612, 6.841, 7.215], [10.018, 4.666, 8.478], [4.774, 3.481, 9.425], [5.236, 6.201, 13.862], [2.063, 1.444, 7.839], [7.963, 1.236, 10.782], [3.98, 1.221, 5.89], [5.26, 0.381, 6.461], [0.76, 6.857, 7.534], [5.217, 0.581, 8.061], [10.128, 4.132, 5.972], [8.543, 2.496, 7.194], [6.962, 6.324, 8.014], [1.515, 7.2, 6.128], [6.756, 0.891, 6.056], [4.861, 9.972, 9.17], [1.221, 1.096, 12.988], [8.021, 4.346, 11.733], [6.785, 2.722, 13.998], [9.312, 0.175, 5.893], [9.367, 8.008, 12.999], [6.47, 4.101, 11.215], [2.646, 7.999, 11.058], [3.102, 7.544, 6.342], [10.377, 1.285, 12.036], [5.88, 2.852, 18.343], [1.047, 3.227, 15.528], [6.279, 9.513, 9.817], [8.335, 7.563, 11.852], [1.558, 10.204, 9.904], [10.37, 1.637, 9.433], [6.419, 5.652, 9.336], [2.661, 6.323, 10.999], [1.259, 4.335, 5.932], [4.125, 8.691, 8.476], [1.739, 5.778, 9.715], [7.865, 5.227, 7.148], [2.407, 1.551, 6.208], [5.521, 8.757, 14.409], [6.297, 7.422, 13.958], [0.943, 5.465, 8.355], [9.067, 4.085, 7.227], [7.749, 9.129, 9.235], [7.896, 3.599, 13.187], [0.387, 9.993, 7.758], [9.431, 1.866, 10.82], [8.438, 5.924, 11.619], [1.448, 0.438, 5.512], [9.186, 3.5, 10.959], [2.066, 5.621, 12.298], [7.754, 7.709, 8.447], [5.422, 3.593, 14.161], [8.077, 10.421, 8.213], [5.344, 4.763, 10.172], [2.356, 6.306, 17.9], [0.643, 8.482, 5.575], [5.111, 9.277, 6.136], [0.287, 9.986, 6.135], [4.492, 8.036, 7.02], [2.027, 2.975, 5.475], [0.948, 0.635, 8.759], [1.867, 4.512, 7.435], [2.769, 7.67, 17.153], [8.481, 9.762, 21.243], [5.522, 5.19, 16.356], [4.6, 9.755, 22.729], [5.991, 6.009, 18.685], [0.17, 0.683, 18.677], [1.796, 0.926, 17.451], [3.925, 2.38, 16.47], [1.571, 4.393, 13.858], [4.227, 10.337, 16.242], [8.264, 9.654, 17.087], [0.646, 1.0, 22.34], [9.681, 7.104, 14.814], [7.366, 1.013, 20.96], [6.644, 8.296, 17.362], [2.875, 4.871, 17.348], [5.897, 1.008, 22.353], [4.694, 4.461, 18.523], [3.238, 6.246, 21.249], [8.744, 9.592, 19.112], [1.791, 9.748, 22.767], [0.785, 6.217, 18.316], [4.6, 6.249, 22.731], [8.409, 4.488, 17.133], [1.792, 6.245, 22.768], [0.971, 9.513, 19.356], [7.045, 6.261, 22.781], [1.795, 2.746, 22.767], [8.74, 6.33, 19.077], [4.65, 4.505, 20.765], [0.648, 7.998, 22.344], [4.646, 1.003, 20.768], [0.647, 4.498, 22.343], [2.109, 2.934, 17.14], [7.482, 6.854, 14.956], [4.603, 2.757, 22.722], [3.405, 6.289, 19.166], [7.332, 6.345, 17.214], [10.23, 8.077, 18.717], [8.555, 8.645, 10.6], [4.496, 1.103, 18.007], [6.22, 1.237, 13.512], [7.622, 2.498, 17.418], [9.893, 1.012, 20.756], [8.573, 2.936, 19.177], [9.897, 8.006, 20.76], [4.65, 7.997, 20.771], [9.85, 9.761, 22.714], [5.897, 4.508, 22.355], [8.483, 6.261, 21.249], [3.298, 4.7, 14.761], [7.368, 8.009, 20.963], [7.046, 2.759, 22.775], [7.043, 9.759, 22.772], [10.46, 5.415, 14.352], [9.766, 4.507, 18.692], [9.152, 1.156, 17.263], [2.119, 0.998, 20.952], [9.852, 6.256, 22.722], [0.588, 2.995, 18.505], [8.481, 2.762, 21.244], [3.236, 9.749, 21.25], [9.082, 7.536, 16.857], [5.996, 10.486, 15.205], [6.518, 0.565, 17.265], [9.895, 4.51, 20.759], [2.124, 7.996, 20.959], [7.368, 4.514, 20.965], [2.12, 4.497, 20.954], [3.422, 2.767, 19.028], [9.854, 2.758, 22.716], [5.899, 8.005, 22.358], [3.236, 2.749, 21.245], [6.959, 0.188, 11.949], [9.997, 9.675, 14.01], [10.402, 9.566, 17.19], [4.761, 8.086, 18.51], [2.188, 10.379, 12.386], [7.936, 9.887, 15.149], [0.662, 8.3, 14.956], [6.385, 2.335, 10.097], [10.273, 1.767, 15.546], [3.17, 3.304, 8.634], [2.003, 2.524, 13.065], [3.869, 9.952, 18.989], [3.739, 2.606, 14.575], [1.943, 9.6, 16.105]]}, "structure_after_r2SCAN": {"cell_angstrom": [10.5, 10.5, 28.0], "elements": "Si O O O O Si O Si O O O O O O O O Si O O O O Si Si O Si Si Si Si O O O O O O O O O Si O O O Si Si O O O Si O Si Si Si Si O O Si O O O O O O O Si Si O O Si Si O Si O O Hf O O O Hf O O Hf O Hf Hf Hf O O O Hf Hf Hf O O O O O O O O O O O Hf O Hf Hf O O O Hf Hf O Hf O Hf O O O O O Hf Hf O O O O O Hf O O O O Hf Hf O Hf O O O O O O O Hf Hf Li Li O Eu O O O Li Li Li O O Li Eu", "tags": "11111001100110100000000001110111011111111100100110011011011010110000000121211111112121121212121212212222112111111121222221222111221221112222122211111111111111", "positions_angstrom": [[4.987, 5.45, 14.867], [4.234, 5.894, 10.69], [7.34, 2.691, 15.435], [0.92, 0.835, 14.392], [4.013, 10.413, 10.451], [8.188, 0.898, 6.868], [1.486, 5.811, 5.219], [2.621, 9.731, 11.016], [6.941, 7.919, 12.377], [5.612, 6.841, 7.215], [10.018, 4.666, 8.478], [4.787, 3.453, 9.646], [5.195, 6.825, 14.042], [2.063, 1.444, 7.839], [8.016, 1.286, 10.91], [3.98, 1.221, 5.89], [5.26, 0.381, 6.461], [0.76, 6.857, 7.534], [5.217, 0.581, 8.061], [10.128, 4.132, 5.972], [8.543, 2.496, 7.194], [6.962, 6.324, 8.014], [1.515, 7.2, 6.128], [6.756, 0.891, 6.056], [4.861, 9.972, 9.17], [1.355, 1.34, 12.931], [8.144, 4.51, 11.693], [6.881, 3.133, 13.97], [9.312, 0.175, 5.893], [9.476, 8.201, 12.923], [6.549, 4.262, 11.305], [2.682, 8.098, 11.034], [3.102, 7.544, 6.342], [10.496, 1.471, 11.997], [6.142, 3.303, 18.306], [1.277, 3.476, 15.482], [6.277, 9.482, 9.781], [8.445, 7.703, 11.806], [1.567, 10.237, 9.91], [10.358, 1.649, 9.402], [6.418, 5.598, 9.295], [2.695, 6.428, 10.955], [1.259, 4.335, 5.932], [4.125, 8.691, 8.476], [1.778, 5.833, 9.682], [7.865, 5.227, 7.148], [2.407, 1.551, 6.208], [5.888, 9.364, 14.214], [6.44, 7.871, 13.948], [0.943, 5.465, 8.355], [9.067, 4.085, 7.227], [7.757, 9.14, 9.221], [8.129, 3.837, 13.186], [0.387, 9.993, 7.758], [9.468, 1.948, 10.815], [8.577, 6.072, 11.522], [1.448, 0.438, 5.512], [9.202, 3.587, 10.856], [2.082, 5.766, 12.251], [7.754, 7.709, 8.447], [5.658, 4.189, 14.047], [8.077, 10.421, 8.213], [5.373, 4.806, 10.248], [2.591, 6.637, 17.782], [0.643, 8.482, 5.575], [5.111, 9.277, 6.136], [0.287, 9.986, 6.135], [4.492, 8.036, 7.02], [2.027, 2.975, 5.475], [0.948, 0.635, 8.759], [1.867, 4.512, 7.435], [2.957, 7.973, 16.97], [8.768, 10.206, 21.101], [5.653, 5.576, 16.353], [4.887, 10.199, 22.587], [6.266, 6.442, 18.608], [0.373, 1.07, 18.571], [1.944, 1.302, 17.305], [4.221, 2.541, 16.338], [1.691, 4.617, 13.865], [4.592, 10.475, 16.406], [8.517, 10.05, 16.986], [0.933, 1.444, 22.198], [9.868, 7.401, 14.756], [7.652, 1.457, 20.818], [6.949, 8.692, 17.252], [3.112, 5.194, 17.269], [6.184, 1.452, 22.211], [4.975, 4.926, 18.448], [3.525, 6.69, 21.107], [9.045, 10.05, 18.988], [2.078, 10.192, 22.625], [1.023, 6.587, 18.21], [4.887, 6.693, 22.588], [8.639, 4.876, 17.026], [2.079, 6.689, 22.625], [1.241, 9.908, 19.166], [7.332, 6.705, 22.639], [2.082, 3.19, 22.624], [9.005, 6.739, 18.946], [4.937, 4.949, 20.623], [0.935, 8.442, 22.202], [4.933, 1.447, 20.626], [0.934, 4.942, 22.201], [2.413, 3.238, 17.058], [7.633, 7.243, 14.903], [4.89, 3.201, 22.58], [3.659, 6.702, 19.026], [7.592, 6.743, 17.17], [10.495, 8.474, 18.59], [8.656, 8.727, 10.519], [4.811, 1.512, 18.081], [6.204, 1.706, 13.476], [7.864, 2.909, 17.381], [10.18, 1.456, 20.614], [8.866, 3.354, 19.066], [10.184, 8.451, 20.618], [4.937, 8.442, 20.629], [10.137, 10.206, 22.572], [6.184, 4.952, 22.213], [8.77, 6.705, 21.106], [3.44, 4.989, 14.692], [7.655, 8.454, 20.821], [7.333, 3.203, 22.633], [7.33, 10.203, 22.63], [10.633, 5.682, 14.4], [10.052, 4.916, 18.564], [9.385, 1.58, 17.151], [2.406, 1.442, 20.81], [10.138, 6.7, 22.58], [0.87, 3.432, 18.37], [8.768, 3.206, 21.102], [3.523, 10.193, 21.108], [9.333, 7.909, 16.746], [6.193, 11.022, 15.278], [6.792, 0.97, 17.328], [10.182, 4.954, 20.617], [2.41, 8.44, 20.817], [7.655, 4.959, 20.822], [2.406, 4.941, 20.812], [3.69, 3.149, 18.888], [10.14, 3.202, 22.574], [6.186, 8.449, 22.216], [3.523, 3.194, 21.103], [7.103, 0.344, 12.308], [10.09, 10.007, 13.994], [10.607, 9.947, 17.053], [4.941, 8.578, 18.253], [2.275, 10.563, 12.358], [8.141, 10.43, 15.084], [0.821, 8.609, 14.808], [6.362, 2.36, 10.472], [10.569, 2.01, 15.609], [3.21, 3.197, 8.812], [2.126, 2.771, 12.958], [4.032, 10.405, 18.98], [4.049, 2.983, 14.433], [2.164, 9.932, 15.996]]}, "run_times": ["melt and quench of 2 cells with the learned potential PET-MAD, 64 runs (158 atoms): 2,385 to 8,023 s each on 4 vCPUs (AMD EPYC, Intel Xeon).", "r²SCAN relaxation in VASP, 128 runs (158 atoms): 841 to 3,343 s each on 16 vCPUs (AMD EPYC, Intel Xeon).", "HSE06 single point in VASP, 4 runs (158 atoms): 1,158 to 1,667 s each on 16 vCPUs (AMD EPYC, Intel Xeon)."]}